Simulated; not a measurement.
{"material": "amorphous Al₆₇Sc₃₃ oxide", "nominal_atomic_percent": {"Al": 26.8, "O": 60.0, "Sc": 13.2}, "how_its_cells_were_made": "The learned potential PET-MAD-S 1.6 cooled 6 melts of about 100 atoms (starting temperature 3200 to 3800 K) at 71 to 83 K/ps, with its pressure corrected to DFT's, to 45% of their starting temperature, and then to 300 K in a few ps. VASP, in r²SCAN+rVV10 without spin, then relaxed each glass's atoms and volume at 0 K. Springs kept the hot anions from pairing. So fast a quench leaves more disorder than a real glass has, and the composition may really crystallise or unmix.", "cells": 6, "density": {"method": "The volume that VASP's r²SCAN+rVV10 gave after the learned potential's quench.", "known_error": "It was 4% from the measured density (root mean square) in 45 oxide glasses and dense films.", "g_per_cm3": 3.39}, "thermal_conductivity": {"method": "Calculated by the harmonic theory of Allen and Feldman, in r²SCAN+rVV10 without spin, by our plane-wave PAW DFT code. That relaxed each cell's atoms again at its volume, to 0.003 eV/Å, and found its force constants by perturbation theory, at 500 eV and Γ. They were interpolated to 4×4×4 wavevectors, with the long-ranged forces of the Born charges. A mode's diffusivity sums its couplings to the others by the heat flux, and we gave that sum's delta function a Gaussian's standard deviation of 1.4 meV, which is four spacings of the lower half of the modes. The modes have Bose–Einstein statistics, and the structure is frozen at every temperature. Anharmonicity, the long free paths of sound waves, any electrons' heat and a film's interfaces are left out.", "known_error": "It usually reads low, and it failed its check on films. For about 55 bulk oxide glasses at room temperature, it gave a median 0.8 of the measured value, and 0.65 to 1.1 for eight in ten. About a quarter of those were measured as diffusivities, which we multiplied by our own heat capacities. For 19 oxide and nitride films the median was 0.8 too, but that range was 0.5 to 1.6, and it predicted the changes between one laboratory's films no better than assuming none. In–Zn and In–Ga–Zn oxides read 0.45 to 0.75, and no oxide of Hf or Zr could be checked. Other temperatures are nearly unchecked, and the cold values can be much lower still, as Si₃N₄'s was at 100 K.", "numerical_tests": "In tests on three to fourteen oxide cells each, other k-points, a higher cutoff or HSE06 moved the value at 300 K by under 2%. Twice the atoms moved Al₂O₃'s by 2%, and SiO₂'s by −1 ± 8%. VASP's force constants, with our own sum, agreed within 3% in two cells.", "cautions": ["Some of these results are doubtful; see the notes after them."], "at_300_k_w_per_m_k": 1.4, "its_standard_error_over_the_cells": 0.009, "by_cell_at_300_k_w_per_m_k": {"1": 1.36, "2": 1.39, "3": 1.41, "4": 1.38, "5": 1.42, "6": 1.42}, "thermal_diffusivity_at_300_k_mm2_per_s": 0.555, "by_temperature_w_per_m_k": {"100 K": 0.555, "150 K": 0.866, "200 K": 1.1, "250 K": 1.27, "300 K": 1.4, "400 K": 1.55, "500 K": 1.64, "600 K": 1.7}, "notes_on_the_results": {"cautions": ["In cells 2 and 6, halving or doubling the Gaussian changes the value at 100 K by 10%."]}}, "minimum_thermal_conductivity": {"method": "Cahill and Pohl's formula, for comparison, with the speeds of sound from Voigt's averages of VASP's r²SCAN+rVV10 elastic constants. For those a learned potential proposed how the ions follow a strain.", "known_error": "For about 75 oxides and nitrides, the value at 300 K was a median 1.0 times the measured one, and 0.7 to 1.6 for eight in ten. Such cells' Young's moduli average about a fifth under the measured ones, so the speeds are probably a tenth low.", "longitudinal_and_transverse_speeds_km_per_s": [7.55, 4.13], "at_300_k_w_per_m_k": 1.4, "at_high_temperature_w_per_m_k": 1.8}, "thermodynamics": {"method": "Our harmonic sums over the same r²SCAN+rVV10 modes of our DFT code, at constant volume.", "known_error": "They weren't checked against measurements. They leave out anharmonicity, expansion, the glass transition and the configurational entropy.", "heat_capacity_j_per_g_k": {"100 K": 0.225, "150 K": 0.393, "200 K": 0.538, "250 K": 0.653, "300 K": 0.743, "400 K": 0.862, "500 K": 0.933, "600 K": 0.977}, "vibrational_entropy_at_300_k_j_per_k_and_mole_of_atoms": 14.4, "zero_point_energy_mev_per_atom": 84.2}, "vibrations": {"method": "Our sums over the same harmonic r²SCAN+rVV10 modes and Allen–Feldman diffusivities of our DFT code, with the cells pooled. A participation ratio is 1 where all atoms share a mode's energy equally.", "known_error": "They weren't checked against measurements. In four cells of various glasses, VASP's wavenumbers agreed within about 5 cm⁻¹ (root mean square). So small a cell describes the lowest band poorly, and overstates a localised mode's participation ratio.", "columns": ["per cent of the modes", "their mean diffusivity in mm²/s", "per cent of the conductivity at 300 K", "their mean participation ratio at Γ", "per cent of the infrared intensity at Γ, by the Born charges of every cell"], "by_wavenumber_per_cm": {"0 to 100": [2.8, 1.258, 9.3, 0.29, 0.5], "100 to 200": [11.9, 0.728, 22.0, 0.42, 3.1], "200 to 300": [15.7, 0.625, 23.2, 0.47, 7.2], "300 to 400": [15.5, 0.55, 18.0, 0.49, 14.0], "400 to 500": [13.9, 0.48, 12.2, 0.46, 18.9], "500 to 600": [12.3, 0.382, 7.3, 0.42, 18.9], "600 to 700": [10.4, 0.311, 4.1, 0.36, 15.7], "700 to 800": [9.0, 0.266, 2.4, 0.26, 12.0], "800 to 900": [6.5, 0.249, 1.3, 0.18, 7.2], "900 to 1000": [1.8, 0.219, 0.3, 0.08, 2.1], "1000 to 1100": [0.2, 0.034, 0.0, 0.02, 0.4]}}, "dielectric_response": {"method": "Perturbation theory in r²SCAN+rVV10 by our DFT code, on a shifted 2×2×2 mesh, with the ions' part from the harmonic modes at Γ. One soft mode can dominate that part in a cell, so these are medians over every cell.", "known_error": "These weren't themselves checked against measurements. In 356 oxide cells both constants were a median 2% above those of a method in VASP, whose static constant erred by about 25% against measured oxides. That one was 1.6 to 1.8 times too high for five of nine films with much La or Zr, and only 0.4 to 0.6 of the four highest measured constants, those of Nb₂O₅, SrTa₂O₆, LaLuO₃ and a bismuth borate.", "electronic_dielectric_constant": 3.29, "static_dielectric_constant": 12.1, "mean_born_charges_e": {"Al": 2.82, "O": -2.03, "Sc": 3.53}}, "run_times": ["r²SCAN+rVV10 relaxation, perturbation theory with a field and Allen–Feldman sums in our DFT code, 6 runs (100 atoms): 296 to 445 s each on 16 vCPUs (AMD EPYC)."]}